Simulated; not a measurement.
{"formula": "Mg2ZnSeS2", "space_group": "Cmc2_1", "property": "point defect", "of": {"defect": "Ni on Mg's site"}, "method": {"name": "r²SCAN supercell at one k-point, searched from several starting structures in PBEsol, corrected for its size, and set against HSE06's band edges", "program": "VASP 6.6.1, with our DFT code for the band edges and the permittivity, and pydefect 0.10.1 for the correction", "known_error": "Twenty-nine levels of Ti to Cu, nearly all in tetrahedral semiconductors, were 0.2 eV from measured ones on average, but both in gaps of over 3.5 eV were 0.8 too high; formation energies were 0.5 eV off for Schottky and Frenkel pairs, nearly all in halides, and a like calculation of neutral oxygen vacancies was 0.8 eV off."}, "notes": ["Charges from +4 to −2 were calculated, in a supercell of 48 atoms whose images lie 9.6 Å apart. There, at one mean-value k-point, away from Γ, VASP relaxed 32 defect structures with PBEsol, and then, with r²SCAN, the best at each charge that the defect held. A relaxation stops, often at its first step in the second functional, once it is predicted to gain under 4 meV more in the first or 8 meV in the second, and that gain is counted. One that runs out of steps may have up to 50 meV left. The size correction (after Kumagai and Oba) uses a static permittivity of 7.0 to 7.6 by axis.", "Where Ni has a partly filled d or f shell, its levels are less sure, since r²SCAN misplaces such a shell.", "An electron that might trap itself beside it wasn't sought. Only the nearest neighbours are listed, so longer bonds may be left out. HSE06 often makes so wide a gap too narrow, by a few tenths of an eV or, in the widest, by over 2 eV, so levels may lie further from one edge or both than is given, and one just inside the true gap may be missed. The edges' error also passes into the formation energies of charged states, and of those with a shallow or localised carrier.", "The remaining notes are on the crystal's structure and ground state.", "The gap in r²SCAN is typically 20 to 30% too narrow, by our tests."], "caution": "Some of these results are doubtful; see the notes after them.", "values": {"host_band_gap_eV": 3.81, "stable_charges": [1, 0, -1], "transition_levels": [{"charges": "+1/0", "above_valence_band_eV": 0.66, "below_conduction_band_eV": 3.16}, {"charges": "0/-1", "above_valence_band_eV": 2.72, "below_conduction_band_eV": 1.09}], "formation_energy_with_fermi_level_at_valence_band_top_eV": {"+2": 0.74, "+1": -0.08, "0": 0.57, "-1": 3.29, "-2": 7.64}, "formation_energy_with_fermi_level_in_mid_gap_eV": 0.57, "growth_for_these_energies": {"favours_the_defect": "most", "chemical_potentials_from_elements_at_0_K_eV": {"Ni": -0.21, "Mg": -2.6}, "in_equilibrium_with": ["the phases into which the crystal would decompose, in its place", "solid MgS from the Materials Project", "solid NiS"]}, "unpaired_electrons": {"+1": 3, "0": 2, "-1": 1}, "capture_of_a_carrier": {"charge_before": -1, "captures": "hole", "zero_phonon_line_eV": 2.72, "relaxation_energy_eV": 0.28, "mean_phonon_energy_meV": 36, "huang_rhys_factor": 7.7, "classical_barrier_to_nonradiative_capture_eV": 5.26, "emission_peak_if_radiative_eV": 2.43, "emission_width_at_300_K_eV": 0.31}}, "structure": {"cell": {"a": 11.991, "b": 6.971, "c": 6.532}, "sites": [["Mg", "8b", 0.1706, 0.1625, 0], ["Zn", "4a", 0, 0.3251, 0.4845], ["Se", "4a", 0, 0.3421, 0.8607], ["S", "8b", 0.163, 0.1692, 0.3759]], "relaxed_in": "r²SCAN", "starting_structure": "a calculated one from the Alexandria database"}, "ground_state": {"method": "r²SCAN", "program": "our DFT code", "energy_above_hull_meV_per_atom": 36, "magnetic_order": "none"}, "notes_on_the_results": {"notes": ["Aligned by the mean electrostatic potential, HSE06's valence-band top lies 0.40 eV below r²SCAN's, and its conduction-band bottom 0.04 eV above r²SCAN's, whose gap is 3.37 eV with the supercell's settings. Unless it is said below, a deep level stays put while those edges move, so its depth changes by that edge's shift.", "At a charge of 0, with two unpaired electrons and 85% of the atoms' spin on one Ni, it has 3 S at 2.33 Å and 1 Se at 2.48 Å, where Mg had 3 S at 2.45 Å and 1 Se at 2.57 Å. At a charge of −1, with one unpaired electron and 94% of the atoms' spin on one Ni, it has 3 S at 2.31 to 2.34 Å and 1 Se at 2.49 Å, where Mg had 3 S at 2.45 Å and 1 Se at 2.57 Å. At a charge of +1, with three unpaired electrons and 64% of the atoms' spin on one Ni, it has 3 S at 2.27 Å and 1 Se at 2.40 Å, where Mg had 3 S at 2.45 Å and 1 Se at 2.57 Å.", "These energies put the crystal 36 meV per atom above its competing phases of other formulas, so it is taken as level with them, which narrows the chemical potentials' range or fixes them.", "At a charge of −1 the defect can capture a hole from the valence-band top, which frees 2.72 eV. The atoms then move, by 1.5 amu^½ Å in mass-weighted distance, and give 0.28 eV to phonons, so the emission peaks at 2.43 eV. Of that relaxation, 0.16 eV is the correction for the cell's size, mostly for the ions' polarisation beyond it. The motion and its forces are only those within the cell. By the forces that set off that motion, the phonons' mean energy is 36 meV, and so the Huang–Rhys factor is 7.7. That makes the band 0.24 eV wide at half its height in the cold, and 0.31 eV at 300 K. The two states' parabolas cross 5.3 eV up, which is the classical barrier to capture without light. Any error in HSE06's gap passes into these energies. Stiff modes rule the phonons' mean energy, so the Huang–Rhys factor is a lower bound. This isn't the light of a transition within Ni's own d or f shells, which wasn't calculated. The hole is taken from its band's edge, though by this method it first traps itself in this crystal, by 0.20 eV, which would lower the zero-phonon line by as much. In our tests in GaN, this method's emission peaks were 0.15 to 0.9 eV too low.", "These numbers aren't settled, and are only for information. With the Fermi level at the valence-band top, the formation energy came out at 2.65 eV at a charge of +4.", "With the Fermi level less than 0.08 eV above the valence-band top, or less than 0.52 eV below the conduction-band bottom, its energy is below zero, so it would form until it had pushed the Fermi level back."]}, "run_times": {"this_property": ["Our DFT code, r²SCAN single point (12 atoms, 36 k-points): 14 s on 4 vCPUs (Intel Xeon Platinum 8259CL).", "Our DFT code, HSE06 single point (12 atoms, 3×3×3 k-mesh): 29 s on 16 vCPUs (AMD EPYC).", "Our DFT code, r²SCAN single point with band energies (12 atoms, 105 k-points, bands at 4 k-points): 11 s on 4 vCPUs (Intel Xeon 6975P-C).", "Our DFT code, r²SCAN DFPT Γ-point phonons, permittivity and Born charges with their ground state (12 atoms, 36 k-points, further k-points of its own for the field's response): 39 s on 16 vCPUs (AMD EPYC).", "pydefect, finite-size charge corrections, 36 runs: 1 to 4 s each on 4 vCPUs, summing to 80 s.", "Its runs, timed or not, include those on the perfect crystal, and any on an element, but not those behind its hull of competing phases."]}}